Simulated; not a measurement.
{"formula": "MoSeS", "space_group": "P-6m2", "property": "point defect", "of": {"defect": "interstitial H"}, "method": {"name": "DD-RSH-CAM supercell at one k-point, with the atoms held where r²SCAN+rVV10 left them after a search in PBEsol, and corrected for its size", "program": "VASP 6.6.1, with our DFT code for the band gap and the permittivities, and pydefect 0.10.1 for the correction", "known_error": "Hydrogen's levels were 0.13 eV from measured ones on average in eight semiconductors."}, "notes": ["Charges from +1 to −1 were calculated, in a supercell of 54 atoms whose images lie 9.7 Å apart. There, at one mean-value k-point, away from Γ, VASP relaxed 13 defect structures with PBEsol, and then, with r²SCAN+rVV10, the best at each charge that the defect held. A relaxation stops, often at its first step in the second functional, once it is predicted to gain under 4 meV more in the first or 8 meV in the second, and that gain is counted. One that runs out of steps may have up to 50 meV left. The size correction (after Kumagai and Oba) uses a static permittivity of 6.4 to 15.8 by axis.", "Only its likeliest places were calculated, so a lower one may have been missed. Only the nearest neighbours are listed, so longer bonds may be left out.", "A shallow level's depth isn't the hybrid's own, since the model takes its mass and permittivity from the study in r²SCAN."], "caution": "Some of these results are doubtful; see the notes after them.", "values": {"host_band_gap_eV": 1.01, "stable_charges": [1, 0], "transition_levels": [{"charges": "+1/0", "above_valence_band_eV": 0.95, "below_conduction_band_eV": 0.06, "kind": "shallow donor"}]}, "structure": {"cell": {"a": 3.237, "c": 12.766}, "sites": [["Mo", "1a", 0, 0, 0], ["Mo", "1d", "1/3", "2/3", 0.5], ["Se", "2g", 0, 0, 0.3683], ["S", "2h", "1/3", "2/3", 0.1204]], "relaxed_in": "r²SCAN+rVV10", "starting_structure": "a calculated one from the Alexandria database"}, "ground_state": {"method": "r²SCAN+rVV10", "program": "our DFT code", "energy_above_hull_meV_per_atom": 13, "magnetic_order": "none"}, "notes_on_the_results": {"notes": ["VASP then ran DD-RSH-CAM on two of the defect's structures and on the perfect cell, with the atoms held. Those are the states that were stable in r²SCAN or might become so, and the hybrid hasn't tested any other charge. The valence-band top is the perfect cell's highest level, moved by r²SCAN's step from its k-point to the true top, and the gap of 1.0 eV is DD-RSH-CAM's by our DFT code. DD-RSH-CAM's share of exact exchange falls from 100% at short range to 8% at long range, which is the inverse of the crystal's electronic permittivity, and is half way between at 0.4 Å. Where a band edge is made of d levels whose shell isn't full, DD-RSH-CAM's gap can be far too wide: by 1 to 3 eV in the monoxides from MnO to NiO (Liu et al., 2020, J. Phys.: Condens. Matter 32, 015502). In our tests it is 0.7 eV too wide in TiO₂, whose shell is empty, and in LiCoO₂, whose cobalt has no moment, it is 6.5 eV where HSE06 gives 4.2.", "As the Fermi level rises through the gap, the defect's charge goes from +1 to 0. (+1/0) is shallow: no deeper state of its electron was found, and a hydrogen-like model with a calculated band mass of 0.61 free-electron masses binds it by roughly 0.061 eV. No negative state was found to be stable in the gap.", "Counting from the valence-band top, the study from r²SCAN+rVV10's energies, in HSE06's gap of 1.0 eV, has (+1/0) shallow, about 0.061 eV from the conduction-band bottom by a hydrogen-like model.", "At a charge of +1, it has 3 Mo at 1.86 to 1.89 Å.", "At a charge of 0, DD-RSH-CAM leaves a force of 0.8 eV/Å, net of any in the perfect cell, on an atom of a localised state that misses being stable by 0.34 eV, so that state might gain up to some tenths of an eV by relaxing.", "The remaining notes are on the crystal's structure and ground state.", "At its size, the gap in r²SCAN+rVV10 is typically 20 to 40% too narrow, by our tests, and can be under half the real one."]}, "run_times": {"this_property": ["Our DFT code, r²SCAN DFPT permittivity and Born charges with their ground state (6 atoms, 300 k-points, further k-points of its own for the field's response): 13 s on 16 vCPUs (AMD EPYC).", "Our DFT code, RPA@r²SCAN dielectric matrix at one q-point with its ground state (6 atoms, 9 k-points, 1,040 empty bands, 150 eV screening cutoff): 27 s on 16 vCPUs (AMD EPYC).", "Our DFT code, DD-RSH-CAM single point, 2 runs (6 atoms, 243 k-points): 34 to 37 s each on 16 vCPUs (AMD EPYC).", "Our DFT code, DD-RSH-CAM's screened stand-in single point with band energies (6 atoms, 243 k-points, bands at 2 k-points): 52 s on 16 vCPUs (AMD EPYC).", "Our DFT code, r²SCAN single point, 2 runs (6 atoms): 5 s (98 k-points) and 7 s (432 k-points) on 4 vCPUs (AMD EPYC).", "Our DFT code, r²SCAN single point with band energies, 3 runs (6 atoms): from 6 s (300 k-points, bands at 13 k-points) to 13 s (300 k-points, bands at 124 k-points) on 4 vCPUs (AMD EPYC), summing to 30 s.", "Our DFT code, HSE06 single point with band energies (6 atoms, 243 k-points, bands at 2 k-points): 40 s on 16 vCPUs (AMD EPYC).", "Our DFT code, HSE06 single point (6 atoms, 243 k-points): 28 s on 16 vCPUs (AMD EPYC).", "Our DFT code, r²SCAN DFPT Γ-point phonons, permittivity and Born charges with their ground state (6 atoms, 300 k-points, further k-points of its own for the field's response): 24 s on 16 vCPUs (AMD EPYC).", "pydefect, finite-size charge corrections, 18 runs: 2 to 4 s each on 4 vCPUs (AMD EPYC), summing to 41 s.", "Its runs, timed or not, include those on the perfect crystal, and the semilocal search for the defect's structures."]}}